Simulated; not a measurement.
{"film": "amorphous InGaZnO₄ of low density (4.75 g/cm³)", "defect": "one added O", "series": "Added O atoms in amorphous InGaZnO₄ of low density (4.75 g/cm³), from site to site", "method": "Plane-wave PAW DFT in our DFT code, at the one k-point (¼, ¼, ¼) and at the film's own fixed lattice. r²SCAN found the structures, with the middle of a smooth cutoff at 330 eV in the searches and then at 540 eV. HSE06, DD-PBE0 and HISS are single points at those structures, at 510 eV. DD-PBE0 has 1/ε∞ = 0.337 of exact exchange, by the film's calculated ε∞, and HISS is a double range-separated hybrid. An even number of electrons was relaxed without spin, and then tested for a lower magnetic state in r²SCAN, but in the hybrids only at a peroxide's saddles with a narrow gap. \"HSE06, relaxed\" is no single point, but has each structure converged again in HSE06. At each charge DFT relaxed starting structures about the site. Where a first round of those gave a form of the wanted sort, with an even number of electrons, a learned potential proposed more. The lowest form of that sort was taken, which needn't be the lowest in the cell. Where hops were searched, it then settled, step by step, into any lower minimum that it reaches with its charge kept, either over less than 0.2 eV or, if that minimum is no hop away, by a way no higher than its lowest hop. The film wasn't annealed about it. At −2 the added O is an oxide ion like the rest, and is taken to be the one that is left over when all O are matched to the perfect film's sites by the least movement. At 0 two O are bonded, as a peroxide. The first starts lay within about 3.5 Å of the chosen O, and were followed wherever they relaxed to. The charge −1, which has one hole within 4.2 Å of the added O, was searched from their forms. A single hole counts as trapped if two atoms have at least 0.45 of its spin in r²SCAN, by Hirshfeld's moments. r²SCAN tends to spread a hole, and to distort the film too little about it. It may find none where a hybrid would, and the hybrids' single points may bind one too weakly. That, or a missed form, would make the correlation energy U too low. So a hole was also relaxed in HSE06 directly, with the metals pushed back from one O near the defect, and the spin set there. It began from r²SCAN's lowest minimum, or from the form with no hole, and r²SCAN's starts may include its result. In \"HSE06, relaxed\", levels and comparisons between sites take the lower of the two forms, unless that hole went over 4.2 Å away. Where it's over 0.1 eV the lower, those comparisons leave out the other methods' values that involve this charge, as a film's means always do. They leave out those values in every method where HSE06's hole didn't stay at the defect, and r²SCAN's lies over 0.2 eV above one that spread or went elsewhere. A formation energy has the Fermi level at the same method's conduction edge, counts O from ½O₂ at rest, and has Kumagai and Oba's correction for a charge's images. A level (q/q′) is the Fermi level at which those charges' lowest forms tie. Unless they say otherwise, levels are counted from the same method's conduction edge in the perfect cell, with its atoms at rest, so a positive one is in the band. The valence edge is that cell's highest filled level, and a level under it means that the holes would rather be in the band. Two charges' forms may lie at different places, and what is calculated from both then includes the energy of that move. The edges are from a 2×2×2 mesh through Γ. Electrons that spread over more than a quarter of the atoms are the band's, and give no value. Atoms' charges and spins, lengths and harmonic wavenumbers are r²SCAN's, the last with all but the defect's own atoms held. A free energy adds the ideal gases, those atoms' modes and an O₂'s spin states, less the chosen O's three modes for each O of the film that those atoms include or replace, and no other change in the film's vibrations or edges. To see whether the glass itself had relaxed, each of r²SCAN's forms was undone and relaxed, which can miss a gain. A form one hop away wasn't, and may include one. It's the end of a hop that was recorded, and others may end lower. In, Ga and Zn count as bonded to O, F or N within 2.65, 2.35 and 2.5 Å, and to Cl within 0.35 more. Two anions are bonded within 2.1 Å, or 2.3 with Cl. A metal's count of O leaves out an added O₂. Its bond to O is broken or made if it passes that length by 0.15 Å on both sides. Coordinates are in Å from the middle of the defect's anions, or from the O that has most of a lone hole, as are a form's distances to the chosen site and to other forms. The film's change leaves out any atom that is added or taken out, with its bonds.", "film's_making": "The film is modelled by 8 cubic, periodic and stoichiometric cells of 168 atoms, with no surface and no hydrogen of their own. A learned potential cooled each from a melt, at 10 K/ps from 1,900 to 700 K, in a swollen box that it then released, which left it less dense, with wider voids. r²SCAN relaxed the cells to zero pressure, though a cube keeps a shear stress of about 1 GPa, and aged them: it put a vacancy (neutral, and +2) or a proton at each O, or a hydride beside each metal atom, relaxed, undid that and relaxed again, and kept any form that was over 0.04 eV lower with no O–O or metal–metal bond. A wider search can still find lower ones. A sputtered or ALD film isn't made so, and its structure may differ.", "known_errors": "At 30 sites of ten such defects in three compositions, r²SCAN's search was repeated with up to twice the starts and other random shakes. Of their 55 forms, 51 kept their energy within 0.05 eV. The other four differed by 0.3 to 0.5 eV (20 to 35% of r²SCAN's mean gap), two each way, so a search can miss a lower form. In cells four times as large, relaxed again in r²SCAN at the lower cutoff and with no new search, 55 formation energies moved by 0.13 eV, and 39 levels by 0.12 (root mean squares; both about 9% of that gap). Those of charged added O, of two holes and of two trapped electrons moved by up to 0.5. At the same structures, 16 r²SCAN levels differed in VASP by 0.04 eV, and 47 formation energies by 0.08 (root mean squares; 3 and 6% of that gap). From each method's conduction edge, 27 two-electron levels of added O, and of N, F or Cl in an O's place, lay on average 0.60 eV higher in r²SCAN than in the RPA with G₀W₀'s edge, and 0.42 higher in HSE06 (20 and 14% of G₀W₀'s gap). DD-PBE0's and HISS's differed from the RPA's by 2 and 4% of it (root mean squares).", "lab_check": "No energy or level of this defect in an amorphous film was compared with a measurement, so those and their trends with composition are unchecked. We found no sound measured energy of a peroxide of In, Ga or Zn. In crystals, the enthalpies of making Li₂O₂, SrO₂ and BaO₂ from their metals' oxides and O₂ were compared with measured ones, at 298 K and with r²SCAN's harmonic modes. HSE06's were too high by 0.29 eV for each added O (a root mean square; 49% of their size), which misses our bar of 0.2 eV, DD-PBE0's by 49%, HISS's by 41% and r²SCAN's by 27%. HSE06's changes between metals were off by 17% of the measured changes, within our bar of 50%. HSE06's gap of amorphous InGaZnO₄ is 21% under measured ones, and DD-PBE0's and HISS's are 8 to 9% over.", "cell": {"atoms": "In24 Ga24 Zn24 O96", "side_Å": 13.77, "film's_density_g/cm³": 4.75}, "site": "cell 5, site 161, an O that was chosen at random, apart from its cell's others", "cell's_gap_eV": {"r²SCAN": 1.6, "HSE06": 2.72, "DD-PBE0": 4.27, "HISS": 3.61, "HSE06, relaxed": 2.77}, "calculated_static_permittivity_in_the_correction": 8.0, "charges": [{"charge": "0", "starting_structures": "42", "it_is": "a peroxide ion", "bonds": ["O–O at 1.503 Å"], "its_anions": [{"atom": "O", "its_metals_(and_how_many_O_each_has)": "Ga at 1.90 Å (4 O), Ga at 1.95 Å (4 O)", "Bader_charge_e": -0.76}, {"atom": "O", "its_metals_(and_how_many_O_each_has)": "Zn at 2.07 Å (4 O), In at 2.33 Å (6 O)", "Bader_charge_e": -0.67}], "from_the_chosen_site_Å": 2.76, "film's_change": {"furthest_move": "Ga by 0.38 Å"}, "atoms_within_3.5_Å_xyz": "O 0.69 0.14 -0.27; O -0.69 -0.14 0.27; Ga 0.45 -0.70 -1.96; Zn -0.17 -1.99 1.04; Ga 1.01 2.03 0.14; In -1.36 1.05 2.14; O 0.43 2.10 1.84; O -0.68 -2.11 -1.81; O -0.73 0.38 -2.87; O -0.25 2.85 -0.86; O -0.60 -1.12 2.81; O 1.67 -2.11 1.64", "its_own_atoms'_wavenumbers_cm⁻¹": [845, 590, 374, 335, 318, 180], "formation_energy_eV": {"r²SCAN": 0.81, "HSE06": 1.01, "DD-PBE0": 1.0, "HISS": 0.96, "HSE06, relaxed": 1.01}, "to_add_for_a_free_energy_eV": {"against": "0.2 bar of O₂"}}, {"charge": "−1", "starting_structures": "7", "its_anions": [{"atom": "O", "its_metals_(and_how_many_O_each_has)": "Zn at 2.04 Å (5 O), In at 2.10 Å (5 O), In at 2.21 Å (6 O)", "Bader_charge_e": -1.28}], "atoms_with_at_least_0.1_of_the_hole's_spin": [{"atom": "O", "its_metals_(and_how_many_O_each_has)": "Zn at 2.09 Å (5 O), Zn at 2.11 Å (4 O), In at 2.19 Å (5 O)", "Bader_charge_e": -0.81, "spin": 0.75, "is_the_defect's_own_atom": false}, {"atom": "O", "its_metals_(and_how_many_O_each_has)": "Ga at 1.88 Å (4 O), Zn at 1.92 Å (4 O), In at 2.10 Å (5 O)", "Bader_charge_e": -1.21, "spin": 0.15, "from_the_first_Å": 2.43, "is_the_defect's_own_atom": false}], "from_the_chosen_site_Å": 3.33, "film's_change": {"furthest_move": "In by 0.93 Å", "move_over_0.5_Å": "1 In", "bonds_broken": "1 In–O"}, "atoms_within_3.5_Å_xyz": "O 0.00 0.00 0.00; Zn 1.54 -1.26 0.47; In -2.06 -0.37 0.01; In 0.20 1.22 1.83; O -1.68 -0.06 2.18; O 1.08 -0.90 2.46; O 2.80 0.06 -0.64; O 1.09 -1.92 -2.12; O -2.27 0.18 -2.07; In -0.58 -0.92 -2.91; O -0.93 2.86 1.05; Ga 2.31 -0.50 -2.27; O 2.10 2.06 1.48; Ga 2.72 1.87 -0.22; O 0.92 -3.18 -0.05; O -2.22 -2.40 -0.54; Ga -0.61 -1.35 3.02; O 1.47 2.87 -1.15; O 1.09 0.55 -3.22", "formation_energy_eV": {"r²SCAN": 0.0, "HSE06": 0.13, "DD-PBE0": -0.57, "HISS": -0.37, "HSE06, relaxed": 0.08}, "of_which_the_images'_correction_in_r²SCAN_eV": 0.16, "the_hole_as_it_relaxed_in_HSE06_directly,_with_that_method's_lengths_and_spins": {"its_anions": [{"atom": "O", "its_metals_(and_how_many_O_each_has)": "Zn at 2.03 Å (5 O), In at 2.07 Å (5 O), In at 2.19 Å (6 O)"}], "atoms_with_at_least_0.1_of_the_hole's_spin": [{"atom": "O", "its_metals_(and_how_many_O_each_has)": "Zn at 2.14 Å (5 O), In at 2.19 Å (5 O), Zn at 2.21 Å (4 O)", "spin": 0.86, "is_the_defect's_own_atom": false}], "from_the_chosen_site_Å": 3.28, "from_the_other_charges'_forms_Å": {"0": 1.7, "−2": 0.1}, "film's_change": {"furthest_move": "In by 0.98 Å", "move_over_0.5_Å": "1 In and 1 O", "bonds_broken": "1 In–O"}, "formation_energy_eV": {"HSE06, relaxed": 0.08}}}, {"charge": "−2", "starting_structures": "39", "it_is": "an oxide ion", "its_anions": [{"atom": "O", "its_metals_(and_how_many_O_each_has)": "Zn at 2.07 Å (5 O), In at 2.09 Å (5 O), In at 2.19 Å (6 O)", "Bader_charge_e": -1.28}], "from_the_chosen_site_Å": 3.36, "film's_change": {"furthest_move": "In by 0.94 Å", "move_over_0.5_Å": "1 In", "bonds_broken": "1 In–O"}, "atoms_within_3.5_Å_xyz": "O 0.00 0.00 0.00; Zn 1.46 -1.39 0.48; In -2.06 -0.37 0.03; In 0.22 1.20 1.82; O -1.70 -0.04 2.20; O 1.05 -0.87 2.50; O 2.79 0.05 -0.66; O -2.28 0.21 -2.05; In -0.57 -0.81 -2.94; O 1.08 -1.88 -2.32; O -0.92 2.86 1.07; Ga 2.30 -0.50 -2.30; Ga 2.72 1.84 -0.23; O 2.11 2.06 1.48; O -2.30 -2.40 -0.40; O 0.87 -3.24 0.11; Ga -0.64 -1.33 3.07; O 1.48 2.90 -1.12; O 1.14 0.64 -3.23", "its_own_atoms'_wavenumbers_cm⁻¹": [501, 373, 300], "highest_filled_Kohn–Sham_level,_where_it's_over_the_valence_edge_and_lies_at_the_defect,_from_the_conduction_edge_eV": {"r²SCAN": -0.75, "HSE06": -1.85, "DD-PBE0": -3.39, "HISS": -2.7, "HSE06, relaxed": -1.92}, "formation_energy_eV": {"r²SCAN": -0.92, "HSE06": -1.11, "DD-PBE0": -2.39, "HISS": -1.92, "HSE06, relaxed": -1.18}, "of_which_the_images'_correction_in_r²SCAN_eV": 0.64, "to_add_for_a_free_energy_eV": {"against": "0.2 bar of O₂", "100 °C": 0.38, "250 °C": 0.52}}], "between_the_charges'_forms_in_r²SCAN_Å": {"0 and −1": 1.8, "0 and −2": 1.7, "−1 and −2": 0.1}, "levels_from_the_conduction_edge_eV": {"(0/−2)": {"r²SCAN": -0.87, "HSE06": -1.06, "DD-PBE0": -1.7, "HISS": -1.44, "HSE06, relaxed": -1.1}, "(0/−1)": {"r²SCAN": -0.82, "HSE06": -0.89, "DD-PBE0": -1.57, "HISS": -1.33, "HSE06, relaxed": -0.94}, "(−1/−2)": {"r²SCAN": -0.92, "HSE06": -1.24, "DD-PBE0": -1.82, "HISS": -1.55, "HSE06, relaxed": -1.26}}, "those_levels_over_the_valence_edge_eV": {"(0/−2)": {"r²SCAN": 0.73, "HSE06": 1.65, "DD-PBE0": 2.57, "HISS": 2.17, "HSE06, relaxed": 1.67}, "(0/−1)": {"r²SCAN": 0.78, "HSE06": 1.83, "DD-PBE0": 2.7, "HISS": 2.29, "HSE06, relaxed": 1.83}, "(−1/−2)": {"r²SCAN": 0.68, "HSE06": 1.47, "DD-PBE0": 2.45, "HISS": 2.06, "HSE06, relaxed": 1.51}}, "correlation_energy_U,_the_second_electron's_level_less_the_first's_eV": {"r²SCAN": -0.1, "HSE06": -0.36, "DD-PBE0": -0.25, "HISS": -0.23, "HSE06, relaxed": -0.32}, "stablest_of_these_charges_at_the_conduction_edge,_before_any_hop": {"r²SCAN": "−2", "HSE06": "−2", "DD-PBE0": "−2", "HISS": "−2", "HSE06, relaxed": "−2"}, "those_methods_agree_on_it": true, "note_on_the_runs": "A run of rough relaxations has up to four, with the time of all and the steps of the longest.", "run_times": ["rough r²SCAN relaxations of a search, in our DFT code, 32 runs (168 to 169 atoms): 152 to 3,495 s each on 4 vCPUs (AMD EPYC, Intel Xeon).", "relaxations with a learned potential, and not DFT, 2 runs (169 atoms): 8 to 9 s each on one shared H100.", "r²SCAN relaxation and single point, in our DFT code, 4 runs (168 to 169 atoms): 294 to 920 s each on 8 vCPUs (AMD EPYC, Intel Xeon).", "single points in HSE06, DD-PBE0, HISS, with the search for lower states, in our DFT code, 3 runs (169 atoms): 45 to 124 s each on one H100.", "HSE06 relaxation and single point, in our DFT code, 4 runs (169 atoms): 26 to 65 s each on one H100.", "r²SCAN force constants by finite differences, in our DFT code, 3 runs (168 to 169 atoms): 208 to 712 s each on 8 vCPUs (AMD EPYC, Intel Xeon).", "the molecule O₂ in each method, in our DFT code (2 atoms): 75 s on one H200.", "rough r²SCAN relaxations of a search, in our DFT code (168 atoms): 52 s on 8 vCPUs (AMD EPYC).", "single points in HSE06, DD-PBE0, HISS, with the search for lower states, in our DFT code (168 atoms): 49 s on one H200.", "HSE06 relaxation and single point, in our DFT code (168 atoms): 31 s on one H200.", "single points in r²SCAN, HSE06, DD-PBE0, HISS, with the search for lower states, in our DFT code (168 atoms): 198 s on one H200.", "single points in HSE06, with the search for lower states, in our DFT code (168 atoms): 40 s on one H200."]}